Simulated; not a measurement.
{"material": "W(110) on LaPO₄(010) (monazite structure)", "family": "metal films on oxides and halides", "design": {"metal": "W(110)", "substrate": "LaPO4(010)"}, "interface": "W(110) on LaPO₄(010) (monazite structure)", "metal_structure": "bcc", "model": "A clean film on a clean face, at 0 K. It is strained to a common cell with at least six of its atoms to a layer, and never to a smaller one or a multiple of that, even where the two lattices match, so it usually meets the face at many different sites. The work of adhesion is the work to part them, or twice the metal's surface energy if that is less. The contact angle follows from it by the Young–Dupré equation.", "method": "r²SCAN+rVV10 with PAW at 450 eV, in the DFT code. The learned potential PET-MAD searched for the face's reconstruction and the film's placing, and DFT relaxed the lowest that it found, with the ceramic's lower half held and the film's outer layers rigid. There is no dipole correction. Each material's crystal and surface energy, and an insulator's band edges, were calculated once beforehand, and aren't among this design's timed runs.", "check_against_measurements": {"summary": "The work of adhesion was compared with published wetting, mostly read at second hand (Harding 1970, Ogino 1973, Li 1992, Gladkikh 2015, and others). Nearly all is of liquid drops, whose works were divided by 0.78, the median ratio of the liquids' measured tensions to the calculated surface energies. On 46 pairs, changes were 0.73 J/m² off, against 0.84 for predicting none, but changes of substrate alone were no better than predicting none, and Fe, Co and Ni on silica came out about 1 J/m² too low. So the least change is supported only for a change of metal. A single contact angle, fitted to all pairs, does better, at 0.60. Pairs that reacted in the laboratory were left out, though some are allowed here, such as Ti on MgO. The angle was not scored, and the height and the barrier are unchecked. Three pairs that were found later, on Y₂O₃ and BaTiO₃, were missed by 0.4 to 0.6 J/m², and leave those figures nearly as they are. Only 16 of the listed crystals were compared, so the rest are unchecked, as are films of Sb, Bi and compounds.", "properties": {"work of adhesion": {"bar": "missed, with an error in a change of 0.73 J/m² where at most 0.45 was allowed, and 73% of signs right where 80% were needed", "least_change_taken_as_resolved": "0.8 J/m²"}}, "failed": {"a work of adhesion's change between two substrates": "an error in a change of 0.68 J/m², against a bar of 0.45 and 0.60 for predicting no change"}}, "work_of_adhesion_J_per_m2": 0.97, "work_to_part_J_per_m2": 0.97, "work_to_part_before_sides_relax_J_per_m2": 1.25, "work_to_part_by_PET_MAD_J_per_m2": 0.51, "given_back_as_sides_relax_J_per_m2": {"film": 0.11, "ceramic": 0.17}, "contact_angle_degrees": 139, "metal_surface_energy_J_per_m2": 3.91, "ceramic_surface_energy_mean_of_both_faces_J_per_m2": 0.8, "first_layer_above_highest_ceramic_atom_angstrom": 2.18, "first_layer_to_nearest_ceramic_atom": {"W–O": {"least_angstrom": 2.11, "mean_angstrom": 3.06, "film_atoms": 6, "film_atoms_near_the_least": 2, "near_means_within_angstrom": 0.35}, "W–La": {"least_angstrom": 3.37, "mean_angstrom": 3.91, "film_atoms": 6, "film_atoms_near_the_least": 2, "near_means_within_angstrom": 0.35}, "W–P": {"least_angstrom": 3.29, "mean_angstrom": 3.95, "film_atoms": 6, "film_atoms_near_the_least": 2, "near_means_within_angstrom": 0.35}}, "in_the_top_angstrom_of_a_cell_of_the_bare_face": "2 O and 1 P", "area_angstrom2": 43.1, "film_principal_strains": [0.0276, -0.0103], "angle_as_laid_between_film_shortest_in_plane_bond_and_face_shortest_repeat_degrees": 53.4, "k_mesh": [4, 4, 1], "electron_barrier_with_HSE06_edges_eV": 3.19, "ceramic_HSE06_gap_on_its_mesh_eV": 7.56, "barrier_range_over_the_middle_atoms_eV": 0.31, "barrier_definition": "The bulk's HSE06 conduction edge, lined up on the electrostatic potential at the slab's middle atoms, less the slab's r²SCAN+rVV10 Fermi level. The range is the span of those atoms' line-ups. That span is between single sites of a thin, relaxed slab, and isn't the mean's error. In 173 test designs the innermost atoms alone moved the mean by at most about 0.25 eV.", "bulk_HSE06_and_r2SCAN_edges_seconds_on_16_CPUs": 391, "crystals": ["LaPO₄ is indexed in P21/c, with a = 6.492 Å, b = 7.067 Å, c = 8.277 Å, β = 126.6°, as DFT relaxed it. It started from the Crystallography Open Database's entry 9001647, which PET-MAD relaxed first."], "structure_relaxed_by_PET_MAD": {"cell_angstrom": [[-3.874, 5.209, 0.0], [-4.403, -5.209, 0.0], [0.0, 0.0, 33.563]], "elements": ["O", "O", "La", "P", "O", "O", "O", "O", "P", "La", "O", "O", "O", "O", "La", "P", "O", "O", "O", "O", "P", "La", "O", "O", "O", "O", "La", "P", "O", "O", "O", "O", "P", "La", "O", "O", "O", "O", "La", "P", "O", "O", "O", "O", "P", "La", "O", "O", "W", "W", "W", "W", "W", "W", "W", "W", "W", "W", "W", "W", "W", "W", "W", "W", "W", "W", "W", "W", "W", "W", "W", "W"], "positions_angstrom": [[-5.61, -0.474, 5.5], [-3.218, -1.29, 6.146], [-6.732, 1.346, 6.584], [-4.724, -1.242, 6.48], [-0.38, -0.24, 6.805], [-5.141, -2.728, 6.654], [-4.594, 2.404, 6.962], [-4.801, -0.417, 7.815], [-4.262, 3.72, 7.71], [-2.506, 0.94, 7.718], [-2.875, 3.44, 8.296], [-1.446, -1.162, 8.793], [-6.91, 1.172, 8.957], [-5.453, -3.491, 9.569], [-5.795, -0.864, 10.035], [-4.0, -3.548, 10.058], [-3.553, 0.678, 10.044], [-3.657, -2.124, 10.494], [-3.336, 3.088, 10.982], [-3.894, -4.588, 11.201], [-3.709, 1.632, 11.26], [-1.649, -0.934, 11.27], [-5.214, 1.678, 11.612], [-2.823, 1.033, 12.364], [-5.454, -1.033, 12.478], [-3.073, -1.673, 13.25], [-6.638, 0.928, 13.558], [-4.577, -1.62, 13.595], [-4.394, 4.598, 13.641], [-4.953, -3.072, 13.894], [-4.643, 2.144, 14.386], [-4.732, -0.664, 14.813], [-4.292, 3.573, 14.799], [-2.499, 0.87, 14.781], [-2.823, 3.501, 15.252], [-1.367, -1.114, 15.892], [-6.868, 1.109, 16.075], [-5.448, -3.475, 16.622], [-5.84, -0.994, 17.157], [-4.021, -3.706, 17.164], [-3.598, 0.389, 17.114], [-3.667, -2.353, 17.81], [-3.447, 2.79, 17.932], [-7.87, 0.317, 18.146], [-3.627, 1.331, 18.33], [-1.607, -1.181, 18.345], [-4.99, 1.108, 19.033], [-2.442, 0.908, 19.228], [-7.094, 3.502, 21.491], [-4.335, 3.525, 21.514], [-7.9, 0.898, 21.44], [-5.182, 0.937, 21.231], [-6.249, 6.115, 21.332], [-9.83, 3.535, 21.479], [-8.045, 4.836, 23.587], [-5.294, 4.826, 23.615], [-8.893, 2.202, 23.605], [-6.123, 2.207, 23.602], [-3.375, 2.192, 23.589], [-6.915, -0.371, 23.593], [-7.088, 3.515, 25.828], [-4.329, 3.515, 25.828], [-7.91, 0.91, 25.828], [-5.15, 0.91, 25.828], [-6.266, 6.119, 25.828], [-9.847, 3.515, 25.828], [-8.056, 4.817, 28.063], [-5.297, 4.817, 28.063], [-8.878, 2.212, 28.063], [-6.119, 2.212, 28.063], [-3.36, 2.212, 28.063], [-6.941, -0.392, 28.063]]}, "structure_relaxed_by_DFT": {"cell_angstrom": [[-3.874, 5.209, 0.0], [-4.403, -5.209, 0.0], [0.0, 0.0, 33.563]], "elements": ["O", "O", "La", "P", "O", "O", "O", "O", "P", "La", "O", "O", "O", "O", "La", "P", "O", "O", "O", "O", "P", "La", "O", "O", "O", "O", "La", "P", "O", "O", "O", "O", "P", "La", "O", "O", "O", "O", "La", "P", "O", "O", "O", "O", "P", "La", "O", "O", "W", "W", "W", "W", "W", "W", "W", "W", "W", "W", "W", "W", "W", "W", "W", "W", "W", "W", "W", "W", "W", "W", "W", "W"], "positions_angstrom": [[-5.61, -0.474, 5.5], [-3.218, -1.29, 6.146], [-6.732, 1.346, 6.584], [-4.724, -1.242, 6.48], [-0.38, -0.24, 6.805], [-5.141, -2.728, 6.654], [-4.594, 2.404, 6.962], [-4.801, -0.417, 7.815], [-4.262, 3.72, 7.71], [-2.506, 0.94, 7.718], [-2.875, 3.44, 8.296], [-1.446, -1.162, 8.793], [-6.91, 1.172, 8.957], [-5.453, -3.491, 9.569], [-5.795, -0.864, 10.035], [-4.0, -3.548, 10.058], [-3.553, 0.678, 10.044], [-3.657, -2.124, 10.494], [-3.336, 3.088, 10.982], [-3.894, -4.588, 11.201], [-3.709, 1.632, 11.26], [-1.649, -0.934, 11.27], [-5.214, 1.678, 11.612], [-2.823, 1.033, 12.364], [-5.454, -1.033, 12.478], [-3.067, -1.681, 13.231], [-6.632, 0.933, 13.564], [-4.569, -1.622, 13.589], [-4.4, 4.6, 13.612], [-4.946, -3.074, 13.89], [-4.633, 2.146, 14.379], [-4.714, -0.658, 14.8], [-4.287, 3.582, 14.778], [-2.488, 0.886, 14.786], [-2.814, 3.531, 15.221], [-1.357, -1.1, 15.873], [-6.855, 1.15, 16.036], [-5.436, -3.439, 16.599], [-5.814, -0.96, 17.137], [-4.008, -3.68, 17.128], [-3.566, 0.401, 17.089], [-3.649, -2.332, 17.787], [-3.392, 2.812, 17.892], [-7.855, 0.329, 18.09], [-3.598, 1.357, 18.295], [-1.582, -1.188, 18.334], [-4.978, 1.186, 18.969], [-2.44, 0.907, 19.211], [-7.11, 3.485, 21.446], [-4.352, 3.526, 21.478], [-7.912, 0.893, 21.413], [-5.194, 0.919, 21.242], [-6.262, 6.112, 21.319], [-9.856, 3.527, 21.439], [-8.065, 4.822, 23.543], [-5.308, 4.807, 23.575], [-8.906, 2.196, 23.563], [-6.14, 2.193, 23.565], [-3.385, 2.185, 23.557], [-6.934, -0.392, 23.556], [-7.102, 3.506, 25.789], [-4.343, 3.506, 25.789], [-7.924, 0.901, 25.789], [-5.165, 0.901, 25.789], [-6.28, 6.11, 25.789], [-9.861, 3.506, 25.789], [-8.07, 4.808, 28.025], [-5.311, 4.808, 28.025], [-8.892, 2.203, 28.025], [-6.133, 2.203, 28.025], [-3.374, 2.203, 28.025], [-6.955, -0.401, 28.025]]}, "run_times": ["search of a film's placings with PET-MAD (72 atoms): 93 s on 16 vCPUs (AMD EPYC).", "r²SCAN+rVV10 relaxation of a slab, 5 runs (24 to 72 atoms): 26 to 171 s each on 16 vCPUs (AMD EPYC).", "r²SCAN+rVV10 levels of a slab (72 atoms): 45 s on 16 vCPUs (AMD EPYC)."]}